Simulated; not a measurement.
{"material": "amorphous SiO₂/largely crystalline HfO₂ with an oxide layer of 50% Ce and 50% Gd, at 10.9×10¹⁴ cations/cm²", "family": "thinner and thicker dipole layers between amorphous silica and largely crystalline hafnia", "design": {"dopant": "Ce", "codopant": "Gd", "share": 50, "cations": 12}, "added_cations_1e14_per_cm2": {"Ce": 5.44, "Gd": 5.44}, "method": "Learned potentials made this structure. NEP89 quenched the two films, and PET-MAD relaxed them, and then, with every mass set to 25 u, melted the middle of the stack at 5000 K, held it at 3200 K for 4.5 ps, cooled it to 1400 K in 9 ps and then to 100 K, and relaxed it. r²SCAN in VASP at 420 eV (PAW, Γ point, dipole correction) then relaxed it for up to 12 steps, towards 0.12 eV/Å. Atoms tagged 0 stayed where the potentials put them, and those tagged 2 moved as one body. A threshold shift is the vacuum step of a blank, which is the same stack with a layer of HfO₂, less this stack's. The learned potential is poor for open 4f shells, so it melted Y in place of Gd, and only the DFT relaxation tells the two apart. There Gd is trivalent, with its 4f electrons held in the core, so their levels are left out of the gap. Our DFT code has no PAW file of Eu, Gd or Yb with 4f in the core, so VASP calculated these cells. The undoped ones are our DFT code's. The blank's layer has as many cations as this one. What HSE06 adds to the blank is taken from a blank with eight. No cell was tested for whether bonds still join the silica to the hafnia.", "check_against_measurements": "At this dose the method failed its check. With La, Al and Y, mean shifts from the blank were 0.37 V off, where predicting no shift gives 0.29, though the three came out in the measured order. From the stack with no layer, which wasn't the check's zero, they were 0.20 V off. The measured values were interpolated or scaled from other doses, and the other elements and quantities are unchecked at this one. No measured shift was compared for Ce. Measured with Gd alone, in other stacks: about −0.35 V from a cap of unknown dose, though +0.11 V without the gate's silicon overlayer (Caraveo-Frescas et al., Applied Physics Letters, 2012).", "limits": "There is no silicon channel, gate metal or fixed charge, and the layer was put at the interface by hand. The potentials have no explicit long-range electrostatics. PET-MAD's energies favour large dipoles more than r²SCAN's do, so it probably exaggerates differences between layers. The slab's free faces can set its gap. The melt's height is fixed by an assumed volume for each oxide, which the added thickness mostly repeats.", "note": "This is one small glass. Its step scatters from glass to glass by 0.6 to 1.2 V, depending on the layer, so only the mean of many is a prediction. A state's shares are of its weight inside VASP's PAW spheres, and another division would give other shares.", "zero_of_the_shifts": "The blank only adds HfO₂ to HfO₂, which should shift nothing, yet its vacuum step lies 0.41 ± 0.05 V from that of the stack with no layer, for an unknown cause. So the zero of these shifts is unsure by about that much, and those from the blank were mostly more negative than the measured ones.", "threshold_shift_of_all_cells_V": {"mean": -0.702, "standard_error": 0.07, "cells": 125, "mean_from_the_stack_with_no_layer": -0.285}, "r2SCAN": {"vacuum_step_hafnia_less_silica_eV": -1.04, "slab_gap_eV": 1.5, "highest_filled_state_shares": {"Si": 0.0, "O": 0.76, "Hf": 0.0, "Ce": 0.11, "Gd": 0.13}, "lowest_empty_state_shares": {"Si": 0.0, "O": 0.01, "Hf": 0.0, "Ce": 0.99, "Gd": 0.0}, "threshold_shift_V": -0.275, "largest_force_left_eV_per_angstrom": 1.048, "dopants": {"Ce": {"effective_coordination_number": 5.12, "oxygen_bond_angstrom": 2.239, "share_of_its_oxygens_on_Si": 0.39, "share_of_its_oxygens_on_Hf": 0.45}, "Gd": {"effective_coordination_number": 5.36, "oxygen_bond_angstrom": 2.29, "share_of_its_oxygens_on_Si": 0.38, "share_of_its_oxygens_on_Hf": 0.52}}, "Si_O_Si_bridges": 41, "oxygens_on_one_Si": 14, "O_O_bonds": 0}, "structure_from_the_learned_potentials": {"cell_angstrom": [10.5, 10.5, 31.0], "elements": "Si Si Si Si O Si O O O O O O O O Si O Si O O O O Si Si O Si O Si Si O Si O Si O O Si O O Si Si O Si O O O Si O Si O O O O O O O O Si O O O Si O O O O O O Si O O O Si O O O O Hf Hf Hf O O Hf O Hf O Hf O O Hf O O Hf Hf O O Hf Hf O O Hf Hf O O O O Hf O O Hf O Hf O O Hf O O O O O O O Hf O O O O Hf Hf O O O O O Hf Hf O O O O O O O O Hf Hf O O Ce Ce O Gd Ce O O O Ce Gd O O O Gd Ce O O O O Ce O O O O Gd O Gd Gd O O O", "tags": "101101010100101010011001100100000010100100011100110111110010110101011110122222222111122111122121111111221112212121212212111211212211122212122222111111111111111111111111111111111", "positions_angstrom": [[5.515, 3.954, 12.462], [0.029, 0.477, 6.346], [5.398, 1.933, 14.596], [1.54, 1.911, 10.084], [0.359, 4.674, 5.707], [9.017, 2.409, 11.144], [9.82, 3.483, 7.729], [7.804, 1.316, 11.285], [0.684, 6.24, 7.916], [5.61, 10.311, 10.059], [0.181, 1.954, 5.694], [3.672, 9.9, 7.998], [9.916, 7.24, 10.447], [10.15, 7.222, 5.718], [5.415, 3.483, 9.418], [7.643, 7.976, 5.796], [10.329, 6.196, 9.319], [6.54, 6.491, 7.594], [8.519, 3.264, 5.426], [6.327, 2.067, 9.208], [9.846, 8.423, 19.392], [5.299, 6.483, 8.605], [2.772, 0.63, 7.396], [4.126, 4.435, 13.256], [6.979, 0.735, 9.968], [7.267, 3.893, 7.648], [9.726, 9.904, 8.867], [3.336, 5.9, 13.05], [4.418, 3.445, 8.097], [9.18, 8.419, 6.222], [9.658, 9.838, 5.546], [4.358, 3.107, 6.527], [4.987, 6.878, 5.515], [2.139, 1.494, 8.625], [1.698, 4.448, 11.302], [1.559, 10.446, 6.554], [2.018, 0.811, 11.185], [0.732, 6.16, 6.286], [6.57, 6.749, 6.005], [5.146, 7.923, 9.3], [3.713, 6.039, 6.178], [9.44, 8.628, 7.841], [3.912, 6.239, 7.782], [5.081, 3.3, 11.024], [4.424, 9.376, 9.394], [1.434, 3.701, 12.69], [8.556, 4.02, 8.603], [9.779, 0.637, 7.79], [6.13, 2.853, 13.464], [2.169, 6.152, 14.141], [2.232, 6.563, 5.785], [10.403, 1.953, 10.373], [5.655, 5.153, 9.514], [1.814, 1.061, 15.819], [8.319, 3.45, 10.057], [0.666, 0.176, 16.554], [7.074, 5.351, 5.355], [8.817, 5.601, 8.926], [9.356, 9.276, 14.276], [9.993, 3.36, 6.117], [0.413, 4.997, 10.386], [1.374, 8.937, 12.235], [3.708, 4.437, 5.83], [0.552, 9.704, 9.748], [3.584, 1.677, 6.438], [7.782, 3.276, 18.112], [7.146, 3.866, 6.023], [2.282, 3.324, 10.282], [3.208, 9.182, 10.455], [8.199, 10.256, 9.441], [1.722, 9.719, 10.911], [5.812, 2.971, 5.793], [7.668, 8.073, 20.93], [0.73, 6.737, 25.592], [7.733, 6.737, 25.585], [4.233, 0.118, 24.115], [5.982, 2.783, 25.215], [7.732, 0.12, 24.116], [5.982, 4.253, 23.822], [9.485, 6.782, 23.63], [9.482, 2.782, 25.222], [2.105, 3.846, 15.959], [0.754, 4.701, 19.713], [4.308, 2.861, 21.845], [0.766, 9.791, 20.165], [5.984, 6.781, 23.629], [9.483, 4.254, 23.831], [6.025, 1.551, 21.52], [4.161, 3.962, 18.269], [4.255, 5.621, 22.002], [1.859, 5.766, 16.215], [7.733, 5.368, 24.112], [7.728, 3.93, 25.642], [0.807, 6.025, 18.057], [0.733, 5.37, 24.118], [10.116, 7.609, 17.504], [5.845, 2.882, 19.916], [7.754, 5.724, 21.998], [9.255, 1.579, 21.586], [2.673, 1.679, 21.587], [9.438, 5.756, 19.862], [2.628, 5.695, 19.985], [2.479, 1.534, 23.632], [2.481, 9.506, 23.831], [7.684, 9.315, 19.159], [9.313, 0.344, 19.958], [5.864, 8.316, 18.763], [0.73, 0.12, 24.118], [5.984, 1.53, 23.632], [4.186, 4.259, 20.362], [2.479, 6.784, 23.634], [4.244, 0.344, 21.95], [4.232, 5.369, 24.113], [0.027, 6.652, 15.72], [4.234, 6.735, 25.588], [2.308, 8.453, 19.768], [9.482, 9.505, 23.826], [4.233, 3.928, 25.64], [0.708, 3.338, 18.155], [5.983, 9.502, 23.825], [6.018, 6.916, 21.491], [8.261, 8.368, 17.321], [3.398, 6.699, 16.828], [0.732, 1.488, 25.593], [0.725, 5.674, 21.81], [9.477, 7.037, 21.402], [2.482, 2.782, 25.218], [6.382, 5.916, 16.034], [7.731, 9.179, 25.643], [0.729, 9.18, 25.643], [4.355, 8.08, 21.345], [9.832, 3.094, 20.326], [2.457, 7.084, 21.406], [2.481, 8.033, 25.219], [4.233, 9.177, 25.642], [0.733, 3.93, 25.645], [0.643, 8.29, 21.647], [7.733, 1.488, 25.592], [7.649, 2.808, 21.757], [4.232, 1.486, 25.587], [2.482, 4.255, 23.829], [9.482, 1.533, 23.636], [5.983, 8.031, 25.215], [9.481, 8.031, 25.215], [9.706, 0.803, 16.232], [4.276, 0.922, 18.038], [8.778, 5.487, 11.732], [2.586, 2.401, 17.742], [2.616, 8.964, 14.646], [6.588, 6.737, 14.188], [0.368, 8.077, 14.03], [0.717, 0.633, 21.89], [0.617, 9.041, 16.492], [4.267, 1.07, 13.761], [4.254, 9.604, 19.657], [7.862, 10.011, 15.725], [2.674, 5.74, 11.549], [4.488, 2.713, 15.688], [7.708, 0.331, 22.088], [5.237, 6.253, 17.708], [6.014, 2.153, 17.723], [6.567, 5.186, 12.388], [4.491, 7.028, 13.137], [6.179, 0.122, 20.017], [2.494, 0.494, 20.017], [4.158, 9.278, 13.622], [7.575, 0.426, 17.843], [6.104, 8.882, 14.513], [0.859, 0.459, 18.171], [9.185, 3.404, 12.372], [7.764, 4.262, 20.179], [8.776, 6.662, 13.324], [9.471, 1.861, 18.232], [2.532, 2.616, 14.265], [6.53, 1.206, 15.464], [2.3, 3.209, 20.278], [5.856, 5.624, 19.923]]}, "structure_after_r2SCAN": {"cell_angstrom": [10.5, 10.5, 31.0], "elements": "Si Si Si Si O Si O O O O O O O O Si O Si O O O O Si Si O Si O Si Si O Si O Si O O Si O O Si Si O Si O O O Si O Si O O O O O O O O Si O O O Si O O O O O O Si O O O Si O O O O Hf Hf Hf O O Hf O Hf O Hf O O Hf O O Hf Hf O O Hf Hf O O Hf Hf O O O O Hf O O Hf O Hf O O Hf O O O O O O O Hf O O O O Hf Hf O O O O O Hf Hf O O O O O O O O Hf Hf O O Ce Ce O Gd Ce O O O Ce Gd O O O Gd Ce O O O O Ce O O O O Gd O Gd Gd O O O", "tags": "101101010100101010011001100100000010100100011100110111110010110101011110122222222111122111122121111111221112212121212212111211212211122212122222111111111111111111111111111111111", "positions_angstrom": [[5.326, 4.032, 12.423], [0.029, 0.477, 6.346], [5.053, 1.922, 14.572], [1.537, 1.942, 10.072], [0.359, 4.674, 5.707], [8.993, 2.351, 11.135], [9.82, 3.483, 7.729], [7.789, 1.26, 11.28], [0.684, 6.24, 7.916], [5.581, 10.303, 10.037], [0.181, 1.954, 5.694], [3.672, 9.9, 7.998], [9.882, 7.265, 10.45], [10.15, 7.222, 5.718], [5.39, 3.495, 9.414], [7.643, 7.976, 5.796], [10.301, 6.24, 9.298], [6.54, 6.491, 7.594], [8.519, 3.264, 5.426], [6.31, 2.083, 9.253], [9.588, 9.114, 19.245], [5.299, 6.483, 8.605], [2.772, 0.63, 7.396], [3.968, 4.67, 13.146], [6.945, 0.709, 9.957], [7.267, 3.893, 7.648], [9.726, 9.904, 8.867], [3.195, 6.143, 12.888], [4.418, 3.445, 8.097], [9.18, 8.419, 6.222], [9.658, 9.838, 5.546], [4.358, 3.107, 6.527], [4.987, 6.878, 5.515], [2.139, 1.494, 8.625], [1.641, 4.563, 11.187], [1.559, 10.446, 6.554], [2.055, 0.881, 11.178], [0.732, 6.16, 6.286], [6.57, 6.749, 6.005], [5.132, 7.915, 9.312], [3.713, 6.039, 6.178], [9.44, 8.628, 7.841], [3.912, 6.239, 7.782], [4.926, 3.373, 10.975], [4.386, 9.36, 9.409], [1.222, 3.93, 12.583], [8.556, 4.02, 8.603], [9.779, 0.637, 7.79], [5.716, 2.746, 13.325], [1.977, 6.468, 13.915], [2.232, 6.563, 5.785], [10.396, 1.944, 10.385], [5.699, 5.154, 9.496], [1.513, 1.351, 15.604], [8.329, 3.424, 10.051], [0.253, 0.596, 16.325], [7.074, 5.351, 5.355], [8.817, 5.601, 8.926], [8.486, 9.182, 13.846], [9.993, 3.36, 6.117], [0.346, 4.998, 10.272], [1.344, 9.132, 12.353], [3.708, 4.437, 5.83], [0.516, 9.74, 9.812], [3.584, 1.677, 6.438], [7.529, 3.823, 17.824], [7.146, 3.866, 6.023], [2.243, 3.378, 10.254], [3.126, 9.163, 10.399], [8.177, 10.248, 9.412], [1.735, 9.784, 10.964], [5.812, 2.971, 5.793], [7.466, 8.816, 20.845], [0.518, 7.448, 25.291], [7.521, 7.448, 25.284], [4.021, 0.829, 23.813], [5.77, 3.494, 24.914], [7.52, 0.831, 23.815], [5.77, 4.964, 23.521], [9.272, 7.493, 23.328], [9.269, 3.493, 24.92], [1.922, 4.368, 15.766], [0.608, 5.346, 19.483], [4.096, 3.582, 21.543], [0.518, 10.518, 19.935], [5.771, 7.492, 23.328], [9.271, 4.964, 23.53], [5.824, 2.326, 21.25], [3.788, 4.48, 18.036], [4.123, 6.309, 21.727], [1.763, 6.314, 16.009], [7.521, 6.079, 23.811], [7.516, 4.641, 25.341], [0.865, 6.626, 17.872], [0.52, 6.081, 23.816], [9.668, 7.841, 17.574], [5.63, 3.629, 19.634], [7.554, 6.434, 21.658], [9.053, 2.343, 21.331], [2.442, 2.419, 21.332], [9.248, 6.592, 19.301], [2.456, 6.422, 19.806], [2.267, 2.245, 23.331], [2.269, 10.217, 23.53], [7.459, 9.958, 19.094], [9.154, 1.079, 19.76], [5.591, 9.005, 18.836], [0.518, 0.831, 23.816], [5.772, 2.241, 23.331], [3.973, 4.978, 20.062], [2.266, 7.495, 23.333], [4.014, 1.078, 21.646], [4.02, 6.08, 23.812], [-0.199, 7.033, 15.684], [4.022, 7.446, 25.286], [2.092, 9.195, 19.602], [9.269, 10.216, 23.525], [4.021, 4.639, 25.339], [0.507, 3.913, 17.958], [5.771, 10.213, 23.524], [5.77, 7.622, 21.194], [7.754, 8.588, 17.445], [3.46, 7.325, 16.24], [0.52, 2.199, 25.291], [0.412, 6.366, 21.459], [9.286, 7.761, 21.103], [2.27, 3.493, 24.916], [6.484, 6.285, 15.822], [7.519, 9.89, 25.341], [0.517, 9.891, 25.342], [4.098, 8.797, 21.234], [9.634, 3.893, 20.127], [2.249, 7.826, 21.172], [2.269, 8.744, 24.918], [4.021, 9.888, 25.34], [0.52, 4.641, 25.344], [0.415, 8.99, 21.434], [7.52, 2.198, 25.29], [7.43, 3.556, 21.472], [4.019, 2.197, 25.285], [2.27, 4.966, 23.527], [9.269, 2.244, 23.334], [5.77, 8.742, 24.914], [9.269, 8.742, 24.914], [9.42, 1.42, 15.857], [4.035, 1.395, 17.838], [8.693, 5.367, 11.662], [2.34, 2.912, 17.548], [1.587, 9.036, 14.998], [6.554, 7.086, 13.946], [-0.136, 8.296, 13.864], [0.514, 1.358, 21.638], [-0.37, 9.548, 16.431], [3.886, 0.885, 14.022], [4.008, 10.369, 19.572], [7.689, 10.25, 15.727], [2.602, 5.876, 11.368], [4.227, 2.94, 15.57], [7.501, 1.088, 21.795], [5.309, 7.177, 17.319], [5.801, 2.604, 17.577], [6.49, 5.172, 12.384], [4.337, 7.279, 13.107], [5.981, 0.952, 19.73], [2.208, 1.304, 19.715], [3.552, 9.11, 14.488], [7.481, 0.907, 17.686], [5.546, 8.96, 15.102], [0.571, 0.955, 17.906], [9.088, 3.331, 12.389], [7.559, 4.975, 19.836], [8.717, 6.628, 13.156], [9.233, 2.458, 17.918], [2.316, 2.918, 14.176], [6.255, 1.379, 15.486], [2.045, 3.965, 20.109], [5.603, 6.344, 19.572]]}, "run_times": ["melt and quench of 2 cells with the learned potential PET-MAD, 64 runs (177 atoms): 2,506 to 5,642 s each on 4 vCPUs (AMD EPYC, Intel Xeon).", "r²SCAN relaxation in VASP, 128 runs (177 atoms): 2,319 to 20,330 s each on 16 vCPUs (AMD EPYC, Intel Xeon).", "HSE06 single point in VASP, 4 runs (177 atoms): 1,984 to 5,320 s each on 16 vCPUs (AMD EPYC)."]}